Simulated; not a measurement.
{"formula": "Al2CS", "space_group": "I-42d", "property": "electronic permittivity and Born charges", "method": {"name": "HSE06 perturbation theory, with the ions held, on the structure from r²SCAN", "program": "dft", "known_error": "In our tests of HSE06 on 19 crystals without moments, the electronic permittivity was typically 2% from the measured one, and at worst 35% too low."}, "notes": ["The indices and the reflectance, at normal incidence, hold well below the gap and above the vibrations, and the polarisability is by Clausius and Mossotti's relation. A single permittivity is a mean over directions, and the single index and the reflectance follow from the mean electronic permittivity. The principal indices are listed lowest first, and the birefringence is their spread.", "Tensors have x along a and y in the plane of a and b, and a Born tensor is that of the atom at its site's listed position, with a row for each direction of the field.", "The structure's stability wasn't tested in HSE06.", "The remaining notes are on the crystal's structure and ground state.", "The gap in r²SCAN is typically 20 to 30% too narrow, by our tests."], "values": {"electronic_permittivity": 5.89, "refractive_index": 2.43, "principal_refractive_indices": [2.385, 2.447, 2.447], "birefringence": 0.061, "reflectance_below_the_gap": 0.173, "electronic_polarisability_Å3_per_formula_unit": 9.0, "electronic_permittivity_tensor": [[5.99, 0, 0], [0, 5.99, 0], [0, 0, 5.69]], "born_charges_e": [{"site": "Al", "mean": 2.53, "tensor": [[2.68, 0, 0], [0, 2.52, -0.03], [0, 0.09, 2.37]]}, {"site": "C", "mean": -2.86, "tensor": [[-2.86, -0.04, 0], [0.04, -2.86, 0], [0, 0, -2.86]]}, {"site": "S", "mean": -2.19, "tensor": [[-2.35, 0.02, 0], [-0.02, -2.35, 0], [0, 0, -1.88]]}]}, "structure": {"cell": {"a": 5.015, "c": 9.681}, "sites": [["Al", "8d", 0.1762, 0.25, 0.125], ["C", "4a", 0, 0, 0], ["S", "4b", 0, 0, 0.5]], "relaxed_in": "r²SCAN", "starting_structure": "a calculated one from the Open Quantum Materials Database"}, "ground_state": {"method": "r²SCAN", "program": "dft", "energy_above_hull_meV_per_atom": 0, "magnetic_order": "none"}, "run_times": {"this_property": ["HSE06 single point (8 atoms, 32 k-points): 18 s on 16 vCPUs (Intel Xeon).", "HSE06 DFPT permittivity and Born charges with their ground state, 2 runs (8 atoms): 97 s (32 k-points) and 8.5 min (147 k-points) on 16 vCPUs (AMD EPYC).", "Together these used 2.8 vCPU-hours."]}}